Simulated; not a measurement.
{"formula": "OsBeSi", "space_group": "I4mm", "property": "relaxed structure and formation energy", "method": {"name": "r²SCAN", "program": "our DFT code", "known_error": "On alloys and other crystals with few anions or none in our tests, it missed measured formation enthalpies by 0.05 eV per atom and volumes by 1.5% on average. Its competing phases and elements may have used any of our builds. Put on one zero, their energies agreed within 0.13 meV per atom in nine of ten, but about one magnetic run in fifty ended in another state."}, "notes": ["A learned potential took the relaxation's first steps, and DFT finished it. No distortion of lower symmetry was looked for, except any that an order of spins or orbitals brings, so the crystal may be unstable against one.", "The values with spin–orbit coupling rest on a further run, with no atom moved. All the others leave it out. In our tests on six compounds, our DFT code and VASP differed by 0.01 eV per atom on average in the coupling's effect on the formation energy.", "The hull is built from a list of measured and predicted phases of these elements, in the same method. Most of those were relaxed by a learned potential and then loosely by DFT, which in a few left the potential's cell as it was.", "In our tests the cohesive energies of 22 transition metals missed by 0.4 eV per atom on average, and a compound carries its elements' errors in proportion.", "The formation energy is relative to hcp Os, hcp Be and diamond Si.", "In an intermetallic compound, boride, carbide or silicide of a transition metal, the gap in r²SCAN can be too wide as well as too narrow."], "caution": "Some of these results are doubtful; see the notes after them.", "structure": {"cell": {"a": 2.988, "c": 7.591}, "sites": [["Os", "2a", 0, 0, 0], ["Be", "2a", 0, 0, 0.3363], ["Si", "2a", 0, 0, 0.6712]], "relaxed_in": "r²SCAN", "before_relaxation": {"source": "a calculated one, made by putting other elements into a structure from the Materials Project or the Crystallography Open Database and relaxing it with the learned potential PET-OMat", "space_group": "I4mm", "cell": {"a": 3.004, "c": 7.649}, "sites": [["Os", "2a", 0, 0, 0], ["Be", "2a", 0, 0, 0.3352], ["Si", "2a", 0, 0, 0.6724]]}}, "values": {"formation_energy_eV_per_atom": -0.508, "energy_above_hull_meV_per_atom": 7, "cohesive_energy_eV_per_atom": 6.04, "band_gap_eV": 0.65, "gap_is_direct": false, "least_direct_gap_eV": 1.71, "density_g_per_cm3": 11.14, "volume_Å3_per_atom": 11.29, "magnetic_order": "none", "formation_energy_with_spin_orbit_eV_per_atom": -0.488, "band_gap_with_spin_orbit_eV": 0.66, "least_direct_gap_with_spin_orbit_eV": 1.56, "dimensions_of_bonding": 3, "is_polar": true, "nearest_neighbours_Å": {"Os–Be": 2.45, "Be–Si": 2.46}, "neighbours": {"Os": "5 Be (4 at 2.45 and 1 at 2.55 Å), 5 Si (4 at 2.48 and 1 at 2.50 Å) and 4 Os at 2.99 Å", "Be": "5 Os (4 at 2.45 and 1 at 2.55 Å) and 5 Si (4 at 2.46 and 1 at 2.54 Å)", "Si": "5 Be (4 at 2.46 and 1 at 2.54 Å) and 5 Os (4 at 2.48 and 1 at 2.50 Å)"}, "shortest_distances_of_other_pairs_Å": {"Be–Be": 2.99, "Si–Si": 2.99}, "lowest_mixture_of_other_formulas": [{"formula": "OsSi2", "space_group": "Cmce", "share_of_atoms": 0.5, "formation_energy_eV_per_atom": -0.479, "structure_is_from": "the Materials Project"}, {"formula": "Os2Be3", "space_group": "P4/mbm", "share_of_atoms": 0.278, "formation_energy_eV_per_atom": -0.323, "structure_is_from": "Alexandria"}, {"formula": "OsBe3", "space_group": "Pmmn", "share_of_atoms": 0.222, "formation_energy_eV_per_atom": -0.333, "structure_is_from": "our own calculations"}], "energy_above_that_mixture_meV_per_atom": -104}, "notes_on_the_results": {"notes": ["With a gap as narrow as this crystal's, r²SCAN can put the wrong valley lowest, as it does in Ge.", "The crystal lies 7 meV per atom above another structure of this formula, one from our own calculations in space group Fdd2. That structure has a formation energy of −0.515 eV per atom and 11.3 Å³ per atom, and is listed with 6 atoms in its primitive cell. On its own mesh of k-points, that structure's gap is 1.4 eV in r²SCAN.", "The relaxed crystal is itself among the listed phases, one from Alexandria.", "No moments survive from a start with parallel spins.", "The band gap is indirect, from a point near k = (0.2, 0.2, 0) to a point near k = (0.26, 0.26, 1). The least direct gap lies at a point near k = (0.28, 0.28, 1). Here k is in the reciprocal axes of the conventional cell."]}, "run_times": {"relaxation_and_ground_state": ["Our DFT code, r²SCAN single point, 4 runs (3 atoms): from 4 s (243 k-points, spin-polarised) to 6 s (1,125 k-points) on 4 vCPUs (Intel Xeon), summing to 20 s.", "Our DFT code, r²SCAN relaxation (3 atoms, 512 k-points, 5 steps): 7 s on 4 vCPUs (Intel Xeon).", "Our DFT code, r²SCAN single point with band energies, 2 runs (3 atoms, 800 k-points): 7 s (bands at 28 k-points) and 11 s (bands at 279 k-points) on 4 vCPUs (Intel Xeon).", "Our DFT code, r²SCAN+SOC single point with band energies (3 atoms, 400 k-points, bands at 11 k-points): 6 s on 4 vCPUs (Intel Xeon).", "Together these used 3.4 vCPU-minutes."]}}